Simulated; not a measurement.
{"formula": "Cu6AgSn", "space_group": "P-6m2", "property": "optical response and colour of a metal", "method": {"name": "r²SCAN", "program": "our DFT code", "known_error": "In our tests on 21 metals, its reflectance near 633 nm missed the measured one by 4 percentage points in the median, but by 19 to 28 in copper, TiN and AuAl₂, and in an earlier test by 38 in VN."}, "notes": ["The spectrum is that of independent particles, without local fields or spin–orbit coupling. The free electrons' damping isn't calculated, but taken as 0.1 eV. The transitions between bands are smeared by 0.1 eV, and their lifetimes, which would smooth peaks and dips, are left out.", "A reflectance is a flat surface's at normal incidence, and the colour is that of its mirror reflection in daylight. They and ε are means over polarisations. The film is free-standing and has that mean ε, and the sunlight is AM1.5G. The sphere is far smaller than the wavelength, and a value for a range is a mean over photon energy.", "r²SCAN puts the filled d bands of Cu too high, so any transitions from them begin too low, in a true metal by some tenths of an eV.", "The lowest plasmon is taken as the first energy at which ε₁ rises through zero with an ε₂ under 2, or under 5 if that zero is sharp. The strongest peak of energy loss can lie far higher. Over 8 eV ε₁ often grazes zero, so the plasmon can be many eV wide, and another zero could have counted. Its energy hasn't been tested against measurement.", "The remaining notes are on the crystal's structure and ground state.", "r²SCAN puts grey tin, the reference for Sn, about 0.1 eV per atom too far below white tin, the metal (against the real difference in Mehl et al., arXiv:2010.07168). So a metal's formation energy can be about 0.1 eV too high for each Sn atom, as our fit to measured intermetallics also finds, with a wide scatter. That changes its energy above the hull only where elemental Sn is a competing phase."], "values": {"unscreened_plasma_energy_of_free_electrons_eV": 6.48, "least_unscreened_plasma_energy_over_polarisations_eV": 5.8, "polarisation_of_plasmon_and_onset": "along c", "lowest_plasmon_eV": 11.69, "interband_onset_eV": null, "reflectance_percent": {"450 nm": 60, "550 nm": 66, "633 nm": 80, "650 nm": 81}, "permittivity_at_633_nm": {"ε1": -17, "ε2": 9.6}, "interband_ε2": {"0.5 eV": 78, "0.75 eV": 55, "1 eV": 57, "1.25 eV": 38, "1.5 eV": 19, "2 eV": 8.6, "3 eV": 8.5, "5 eV": 6.1}, "plasmonic_quality_−ε1/ε2_at_633_nm": 1.8, "colour_CIELAB": {"L*": 86, "a*": 6, "b*": 8, "C*": 10}, "sunlight_absorbed_by_an_opaque_piece_percent": 24, "daylight_through_a_10_nm_film_percent": 35, "width_of_hyperbolic_range_eV": 0.0, "absorption_of_a_small_sphere_in_water_um2_per_um3": {"400 to 700 nm": 21, "700 to 1350 nm": 2.1}, "mean_interband_ε2_from_800_to_2500_nm": 48}, "structure": {"cell": {"a": 5.353, "c": 4.332}, "sites": [["Cu", "3j", 0.5086, 0.4914, 0], ["Cu", "3k", 0.8264, 0.1736, 0.5], ["Ag", "1a", 0, 0, 0], ["Sn", "1d", "1/3", "2/3", 0.5]], "relaxed_in": "r²SCAN", "starting_structure": "a calculated one from the Alexandria database"}, "ground_state": {"method": "r²SCAN", "program": "our DFT code", "energy_above_hull_meV_per_atom": 56, "magnetic_order": "none"}, "repeats": [{"of": "a metal's optical spectrum", "report": ["Where the record gives no value, any figure that this repeat has for it isn't a value either.", "Optical spectrum by independent particles, in VASP with r²SCAN, on the structure that r²SCAN relaxed in our DFT code, without local fields or spin–orbit coupling. It takes from our DFT code what the highest bands add to ε₁. The free electrons' damping isn't calculated, but taken as 0.1 eV. VASP smears the transitions by 0.21 eV, against 0.1 in our DFT code, so more of the lowest ones' absorption can show at 0.5 eV. VASP's usual k-meshes left some of the spectrum's values unsettled, so they are all from a denser run.", "The free electrons' plasma energy is 6.39 eV (5.7 across c and 7.6 along c). The plasmon is given for light polarised along c, where the crystal conducts best. With the other transitions, the lowest plasmon lies at 11.64 eV, where that polarisation's ε₁ rises through zero and ε₂, with the free electrons' part, is 1.6.", "The transitions between bands give a mean ε₂ of 84 at 0.5 eV, 52 at 1 eV, 9.4 at 2 eV, 8.7 at 3 eV and 6.0 at 5 eV. For light polarised along c, their ε₂ is already over 1 at 0.3 eV, the lowest energy that is looked at, so no onset is given. A clear window, in which it stays under 1 just above the plasmon, is looked for only where the plasmon lies under 5 eV.", "At 633 nm (1.96 eV) the mean ε is −17 + 10i, so that −ε₁/ε₂ is 1.6, and a flat surface reflects 78%, as a mean over polarisations. By axis it reflects 80% across c and 75% along c, a contrast of 6 points by the unrounded values.", "It reflects 58% at 450 nm, 67% at 550 nm and 80% at 650 nm. In daylight that is a lightness L* of 86, with a* = 4 (red is positive and green negative) and b* = 9 (yellow is positive and blue negative), for a chroma of 10.", "An opaque piece absorbs 24% of sunlight (AM1.5G), and a free film 10 nm thick, with its ε averaged over directions, would pass 34% of daylight.", "A sphere of it in water, far smaller than the wavelength, has a cross-section for absorption, in μm² for each μm³, of 21 from 400 to 700 nm and 2.3 from 700 to 1350 nm, as means over photon energy. It has no strong, clear peak between 0.5 and 5 eV, but rises to 82 by 5 eV. The sphere's plasmon needs ε₁ near −3.5 and a small ε₂.", "From 800 to 2500 nm the transitions between bands give a mean ε₂ of 49. Within that range their ε₂ is 84 at 0.5 eV, 63 at 0.75 eV, 52 at 1 eV, 36 at 1.25 eV and 22 at 1.5 eV.", "Between 0.3 and 8 eV, ε₁ has opposite signs for two polarisations over no range that is 0.05 eV wide, so it isn't hyperbolic.", "These values are from the mean of the spectra on several k-meshes, whose plasma energies are 6.3, 6.4 and 6.5 eV."]}], "notes_on_the_results": {"notes": ["The free electrons' plasma energy is 6.48 eV (5.8 across c and 7.6 along c). The plasmon is given for light polarised along c, where the crystal conducts best. With the transitions between bands, the lowest plasmon lies at 11.69 eV, where that polarisation's ε₁ rises through zero and ε₂, with the free electrons' part, is 1.6.", "For light polarised along c, the ε₂ of the transitions between bands is already over 1 at 0.3 eV, the lowest energy that is looked at, so no onset is given. A clear window, in which it stays under 1 just above the plasmon, is looked for only where the plasmon lies under 5 eV.", "At 633 nm, depending on the polarisation, it reflects 81% across c and 77% along c, a contrast of 4 points.", "The absorption of a small sphere of it in water has no strong, clear peak between 0.5 and 5 eV, but rises to 79 μm² per μm³ by 5 eV. The sphere's plasmon needs ε₁ near −3.5 and a small ε₂.", "The remaining notes are on the crystal's structure and ground state.", "The crystal's relaxation began in space group Amm2 with 8 atoms in the primitive cell, and ended within 0.03 Å of the higher symmetry of space group P-6m2."]}, "run_times": {"this_property": ["Our DFT code, r²SCAN single point with independent-particle optics (8 atoms, 576 k-points, 144-point k-mesh for the optics, 110 bands, k·p interpolation between the k-points): 1.7 min on 4 vCPUs (AMD EPYC)."]}}